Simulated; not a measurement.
{"formula": "Li6CaAmO6", "space_group": "P-31c", "property": "relaxed structure and formation energy", "method": {"name": "r²SCAN", "program": "dft", "known_error": "On compounds of Pa to Cm in our tests, with or without rVV10, it missed over 50 measured formation enthalpies by 0.07 to 0.08 eV per atom and 147 volumes by 2.2% on average."}, "notes": ["DFT took every step of the relaxation. No distortion of lower symmetry was looked for, except any that an order of spins or orbitals brings, so the crystal may be unstable against one.", "The values with spin–orbit coupling rest on a further run, with no atom moved and the spins started along c. All the others leave it out. With Pa to Cm we haven't tested the coupling's effect on the formation energy against measurement, and it can differ much between functionals and between programs.", "The hull is built from a list of measured and predicted phases of these elements, in the same method. Most of those were relaxed by a learned potential and then loosely by DFT, which in a few left the potential's cell as it was.", "In our tests the cohesive energies of Th to Cm missed by up to 1 eV per atom.", "The density takes Am's mass number as 243.", "Our list of phases has no other structure of this formula, so none was compared.", "Nearly all the compounds of Am from which the hull is built are copies of like elements' compounds, so a missing competing phase is likelier than usual.", "A partly filled 5f shell has several states in r²SCAN, and a calculation can end in one that is up to 0.1 eV per atom above the lowest, with another gap and another ranking of the magnetic orders. In our tests against measurement, r²SCAN bound trivalent americium too weakly, by about 0.8 eV for each Am atom, and tetravalent by 0.4. So it can make americium divalent where it really isn't.", "The moments on americium are the spins alone, without the orbital moment, which opposes the spin and is usually as large or larger. The real moments on americium, and their order, may be quite different, or they may vanish.", "Americium has no stable isotope, so this crystal is radioactive.", "With spin–orbit coupling a gap in r²SCAN is usually too narrow, so it needn't be nearer the real one than the gap without.", "r²SCAN can choose the wrong magnetic order, or give one to a crystal that really has none."], "caution": "Some of these results are doubtful; see the notes after them.", "structure": {"cell": {"a": 5.73, "c": 10.74}, "sites": [["Li", "12i", 0.0587, 0.3689, 0.564], ["Ca", "2a", 0, 0, 0.25], ["Am", "2c", "1/3", "2/3", 0.25], ["O", "12i", 0.0457, 0.3499, 0.3827]], "relaxed_in": "r²SCAN", "before_relaxation": {"source": "a guess, made by putting other elements into another crystal's structure, with its cell estimated from like compounds, by learned potentials and a fit to DFT's volumes", "space_group": "P-31c", "cell": {"a": 5.78, "c": 10.58}, "sites": [["Li", "12i", 0.0597, 0.3693, 0.5645], ["Ca", "2a", 0, 0, 0.25], ["Am", "2c", "1/3", "2/3", 0.25], ["O", "12i", 0.0415, 0.3466, 0.3822]]}}, "values": {"formation_energy_eV_per_atom": -2.357, "energy_above_hull_meV_per_atom": 39, "cohesive_energy_eV_per_atom": 4.56, "band_gap_eV": 0.74, "gap_is_direct": false, "least_direct_gap_eV": 0.87, "density_g_per_cm3": 4.58, "volume_Å3_per_atom": 10.91, "magnetic_order": "ferromagnetic", "kind_of_order_is_decided_in_this_method": false, "net_moment_μB_per_formula_unit": 5.0, "formation_energy_with_spin_orbit_eV_per_atom": -2.381, "band_gap_with_spin_orbit_eV": 0.5, "dimensions_of_bonding": 3, "is_polar": false, "nearest_neighbours_Å": {"Li–O": 1.95, "Am–O": 2.25, "Ca–O": 2.37}, "neighbours": {"Li": "4 O (1 at 1.95, 1 at 1.97 and 2 at 2.06 Å) [LiO₄, with angles of 94 to 132°]", "Ca": "6 O at 2.37 Å [CaO₆ octahedron, angles 86 to 101°]", "Am": "6 O at 2.25 Å [AmO₆ octahedron, angles 84 to 101°]", "O": "4 Li (1 at 1.95, 1 at 1.97 and 2 at 2.06 Å), 1 Am at 2.25 Å and 1 Ca at 2.37 Å"}, "shortest_distances_of_other_pairs_Å": {"Li–Li": 2.37, "Li–Ca": 2.8, "Li–Am": 2.94, "Ca–Am": 3.31}, "lowest_mixture_of_other_formulas": [{"formula": "Li2O", "space_group": "Fm-3m", "share_of_atoms": 0.643, "formation_energy_eV_per_atom": -1.982, "structure_is_from": "the Materials Project"}, {"formula": "AmO2", "space_group": "Fm-3m", "share_of_atoms": 0.214, "formation_energy_eV_per_atom": -3.092}, {"formula": "CaO", "space_group": "Fm-3m", "share_of_atoms": 0.143, "formation_energy_eV_per_atom": -3.219, "structure_is_from": "the Materials Project"}], "energy_above_that_mixture_meV_per_atom": 39}, "notes_on_the_results": {"notes": ["Through its 4 O, Li shares edges with 3 Li, 1 Ca and 1 Am, and corners with 6 Li (Li–O–Li 90 to 130°), 2 Ca and 2 Am. Through its 6 O, Ca shares edges with 6 Li and 3 Am, and corners with 12 Li. Through its 6 O, Am shares edges with 6 Li and 3 Ca, and corners with 12 Li.", "The formation energy is relative to bcc Li, fcc Ca, distorted double hcp Am (antiferromagnetic in r²SCAN, unlike the real metal) and O₂ molecules.", "The relaxed crystal is itself among the listed phases, one built by analogy with a form of Li₆CaCeO₆.", "The magnetic order is undecided, since the lowest states are too close to rank with confidence.", "The gap depends on the order: in r²SCAN and on the same k-points, another state, with opposed spins and no net moment, has a gap that is 0.17 eV wider.", "The band gap is indirect, from Γ to a point near k = (0.33, 0.33, 0.1). Both edges of the gap belong to the majority spin. The least direct gap within one spin lies at a point near k = (0.2, 0.2, 0.07). r²SCAN puts the filled 5f levels of americium too high and the empty ones too low, so the real gap may be much wider than r²SCAN's, as it was by 1.5 to 2 eV in our tests of three dioxides. Here k is in the reciprocal axes of the conventional cell."]}, "run_times": {"relaxation_and_ground_state": ["r²SCAN single point (28 atoms, 48 k-points, spin-polarised): 50 s on 4 vCPUs (Intel Xeon).", "r²SCAN single point, 12 runs (spin-polarised): from 7 s (28 atoms, 75 k-points, light settings) to 46 s (56 atoms, 54 k-points, light settings) on 16 vCPUs, summing to 5.0 min.", "r²SCAN relaxation (28 atoms, 75 k-points, spin-polarised, 7 steps): 76 s on 16 vCPUs (Intel Xeon).", "r²SCAN single point with band energies, 3 runs (28 atoms, spin-polarised): from 22 s (48 k-points, bands at 18 k-points) to 46 s (196 k-points, bands at 46 k-points) on 16 vCPUs (Intel Xeon), summing to 1.8 min.", "r²SCAN+SOC single point with band energies, 2 runs (28 atoms, 48 k-points): 1.7 min (bands at 18 k-points) and 9.7 min (with a search for the band edges over many further k-points) on 16 vCPUs (Intel Xeon).", "Together these used 5.2 vCPU-hours."]}}